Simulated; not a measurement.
{"material": "amorphous Sb₁₅Se₈₅", "nominal_atomic_percent": {"Sb": 15.0, "Se": 85.0}, "how_its_cells_were_made": "A learned potential (a NEP) cooled 6 melts of about 100 atoms (starting temperature 1200 K) at 0.7 K/ps, under 0.3 GPa, and another, PET-MAD, annealed them. VASP, in r²SCAN+rVV10 without spin, then relaxed each glass's atoms and volume at 0 K. The melts were cooled under a load, which was chosen to bring six trial glasses near their measured densities. So fast a quench leaves more disorder than a real glass has, and the composition may really crystallise or unmix.", "cell": "Number 5 of 6. One cell's values scatter about the glass's.", "atoms_in_the_cell": {"Sb": 16, "Se": 87}, "structure": {"method": "A learned potential's quench, last relaxed in r²SCAN+rVV10 by our DFT code.", "cubic_cell_side_angstrom": 14.766, "positions_angstrom": {"Sb": [[12.15, 1.68, 12.12], [8.78, 7.4, 10.44], [12.32, 8.11, 7.74], [9.56, 14.59, 14.24], [1.06, 12.5, 0.81], [8.43, 0.26, 4.51], [6.42, 4.8, 7.83], [1.77, 5.09, 11.39], [6.31, 14.24, 12.57], [12.69, 10.2, 13.09], [9.1, 1.41, 9.47], [14.53, 12.03, 7.12], [2.79, 6.07, 7.64], [12.13, 4.69, 6.56], [7.31, 10.83, 6.96], [5.03, 9.53, 14.35]], "Se": [[13.39, 6.47, 12.97], [11.62, 13.69, 5.75], [7.7, 12.94, 10.5], [1.58, 6.1, 4.05], [1.15, 2.75, 0.66], [9.18, 9.55, 2.52], [12.66, 12.26, 14.77], [3.35, 3.59, 0.85], [3.34, 10.35, 9.04], [10.46, 6.01, 3.01], [3.4, 1.59, 11.49], [1.23, 9.74, 3.22], [0.5, 2.84, 2.92], [2.89, 14.08, 11.67], [13.0, 7.99, 1.34], [5.13, 7.27, 7.01], [0.18, 12.71, 4.61], [13.47, 8.31, 10.12], [4.66, 6.0, 12.8], [5.93, 4.17, 13.51], [4.25, 2.15, 2.46], [6.35, 11.9, 4.45], [4.58, 12.47, 1.91], [5.29, 0.93, 9.87], [1.63, 13.37, 9.79], [4.11, 7.11, 0.07], [11.91, 0.54, 2.38], [9.47, 2.81, 7.27], [10.93, 14.18, 11.98], [4.57, 7.29, 4.67], [3.15, 12.54, 8.17], [7.62, 2.44, 5.9], [1.34, 14.69, 5.11], [1.22, 10.15, 14.29], [6.34, 11.04, 11.4], [0.97, 6.66, 13.31], [7.19, 8.94, 3.68], [8.73, 6.7, 14.0], [11.28, 9.18, 0.29], [7.83, 1.38, 2.04], [6.82, 2.79, 9.93], [6.41, 6.36, 9.9], [14.36, 1.38, 5.65], [6.78, 5.47, 2.1], [3.37, 13.44, 0.1], [9.45, 13.81, 6.69], [14.35, 4.91, 3.53], [6.71, 13.68, 8.53], [12.51, 2.4, 1.12], [8.98, 9.36, 8.82], [0.27, 9.49, 6.68], [4.07, 10.15, 1.9], [5.62, 9.92, 9.5], [10.87, 2.74, 14.18], [11.31, 11.19, 9.83], [8.07, 8.62, 5.85], [14.1, 4.72, 10.51], [7.76, 12.65, 14.03], [8.96, 13.12, 2.73], [5.2, 5.17, 3.83], [11.01, 5.94, 8.58], [10.15, 11.31, 3.68], [2.5, 7.15, 9.95], [1.74, 7.58, 2.25], [12.69, 5.87, 0.34], [13.32, 12.08, 10.62], [12.01, 11.51, 6.7], [13.73, 0.66, 7.8], [4.03, 3.88, 8.23], [4.83, 10.81, 5.93], [8.16, 4.74, 12.9], [5.71, 0.63, 1.42], [0.76, 1.57, 9.08], [14.3, 13.74, 13.88], [8.81, 4.39, 2.61], [14.03, 6.42, 6.74], [14.1, 9.4, 4.49], [10.39, 10.41, 11.92], [0.07, 10.16, 10.09], [7.94, 1.42, 12.93], [10.87, 1.53, 4.23], [10.39, 6.23, 5.35], [0.3, 3.85, 8.53], [6.01, 14.16, 5.22], [3.01, 10.35, 12.83], [10.71, 3.15, 10.48], [7.71, 8.4, 12.67]]}}, "density": {"method": "The volume that VASP's r²SCAN+rVV10 gave after the learned potential's quench.", "known_error": "It was about 4% under the measured density in 32 chalcogenide glasses and films.", "g_per_cm3": 4.55}, "thermal_conductivity": {"method": "Calculated by the harmonic theory of Allen and Feldman, in r²SCAN+rVV10 without spin, by our plane-wave PAW DFT code. That relaxed the cell's atoms again at its volume, to 0.003 eV/Å, and found its force constants by perturbation theory, at 300 eV and Γ. They were interpolated to 4×4×4 wavevectors, with the long-ranged forces of the Born charges. A mode's diffusivity sums its couplings to the others by the heat flux, and we gave that sum's delta function a Gaussian's standard deviation of 0.33 meV, which is four spacings of the lower half of the modes. The modes have Bose–Einstein statistics, and the structure is frozen at every temperature. Anharmonicity, the long free paths of sound waves, any electrons' heat and a film's interfaces are left out.", "known_error": "It usually reads low, and it failed its check on changes. For about 35 chalcogenide glasses and films at room temperature, it gave a median of about 0.75 of the measured value, and 0.6 to 1.15 for eight in ten. Most bulk selenides read about 0.7, as did Ge₂Sb₂Te₅, the best-measured film, while one laboratory's films and two Te-rich glasses mostly read high. It followed the changes among bulk Ge–Ga–Se glasses, but among like tellurides it did worse than assuming none. Other temperatures are unchecked, and many such glasses soften or crystallise below 600 K.", "at_300_k_w_per_m_k": 0.133, "along_x_y_and_z_at_300_k_w_per_m_k": [0.128, 0.139, 0.134], "by_temperature_w_per_m_k": {"100 K": 0.124, "150 K": 0.129, "200 K": 0.132, "250 K": 0.133, "300 K": 0.133, "400 K": 0.134, "500 K": 0.134, "600 K": 0.135}}, "run_times": ["r²SCAN+rVV10 relaxation, perturbation theory with a field and Allen–Feldman sums in our DFT code (103 atoms): 4,084 s on 16 vCPUs (AMD EPYC)."]}